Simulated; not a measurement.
{"formula": "Mn5SiB2", "space_group": "I4/mcm", "property": "core-level shift in X-ray photoemission", "of": {"line": "Si 2p", "reference": "silicon, in space group 227"}, "method": {"name": "r²SCAN without spin–orbit coupling, with a core electron lifted to the Fermi level on one atom in a supercell of 64 atoms, and the valence electrons relaxed (ΔSCF). Our own script subtracts the reference crystal's result", "program": "VASP 6.6.1, with our DFT code and pydefect 0.10.1 for a charged supercell's images", "known_error": "Our only tests on magnets were ten lines of Fe, Co, Ni, NiO, Co₃Sn₂S₂, CuBi₂O₄ and VN (to which r²SCAN gives moments), of which divalent Cu's lay 1.5 eV below the measured one, and the others from 0.7 below to 0.4 above, while in ionic oxides without moments most lines were about 1 eV too high."}, "notes": ["The reference is counted from its valence band's top, so the shift is higher than it would be from its Fermi level, by up to its gap. The reference's hole is corrected for its periodic images, and that is subtracted with it.", "A positive shift is a higher binding energy than the reference's. The initial-state part is from the level's depth in the ground state, and the screening part is positive where the hole is screened less well than in the reference. Satellites, vibrations and surfaces are left out.", "The level's depth is from the crystal's own cell, and the screening part from two runs of the supercell with the same settings, with the hole and without. There the hole's atom is a species of its own, and the others may have softer PAW files.", "The reference was calculated at its measured structure.", "The remaining notes are on the crystal's structure and ground state.", "r²SCAN can give a metal moments that are too large, or that the real one lacks, and can choose the wrong order."], "structure": {"cell": {"a": 5.584, "c": 10.397}, "sites": [["Mn", "4c", 0, 0, 0], ["Mn", "16l", 0.1698, 0.6698, 0.1364], ["Si", "4a", 0, 0, 0.25], ["B", "8h", 0.3816, 0.8816, 0]], "relaxed_in": "r²SCAN", "starting_structure": "a calculated one from the Materials Project"}, "values": {"binding_energy_from_the_fermi_level_eV": 98.49, "binding_energy_shift_eV": -0.3, "initial_state_part_eV": -0.14, "screening_part_eV": -0.16, "counted_from": "the Fermi level", "reference_counted_from": "the valence band's top"}, "ground_state": {"method": "r²SCAN", "program": "our DFT code", "energy_above_hull_meV_per_atom": 28, "magnetic_order": "ferromagnetic"}, "notes_on_the_results": {"notes": ["The spins were started in the crystal's ferromagnetic order. The reference, silicon, is calculated with no moments allowed, so any shift includes what the moments themselves do."]}, "run_times": {"this_property": ["Our DFT code, r²SCAN DFPT permittivity and Born charges with their ground state (2 atoms, 9×9×9 k-mesh, 10×10×10 k-mesh for the field's response in a reduced basis): 9 s on 4 vCPUs (Intel Xeon).", "pydefect, image-charge correction: 2 s on 4 vCPUs (AMD EPYC).", "Its runs, timed or not, include those on its reference."]}}